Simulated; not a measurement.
{"series": "Wet etching by H₂O₂, as an oxidant, with 3 further water molecules: Ge(SiH₃)–H, with H or OH on the centre", "what_changes": "the number of OH groups on the centre", "about": "These values are gathered from the members' own records, and the series may have further members that aren't given here. A pair of members is compared in the methods that have both. The methods disagree on it if two put it in opposite orders, each by more than any stated margin, and it's otherwise too close to tell if one is within that margin. Signs are counted likewise. A percentage is null where the mean size is within the margin. Agreement between methods doesn't show that they're right.", "quantities": [{"quantity": "the free-energy barrier at 25 °C, in kJ/mol, as the largest rise from the separate reactants, their complex or an intermediate", "methods_and_checks": ["Each cluster is a free molecule, whose name gives the bond that breaks after a dash, or as atoms 1 and 2 of its SMILES, and one step's rate isn't a film's etch rate. The functionals' values are def2-TZVPD single points by PySCF 2.15.1, in SMD water unless another continuum is named, on B3LYP-D4's structures, which a learned potential proposed, and with B3LYP-D4's vibrations. Any CCSD(T) is Psi4 1.11's DLPNO, with MP2's correction to the basis limit and ωB97M-V's solvation. The separate reactants are the cluster alone, and the etchant with its waters, each at 1 mol/L but for water, which is pure. Every method's barrier is along the path whose top is the lowest found by ωB97M-V, though it may start from a minimum beside that path, and every method's highest free energy is on that same path, which needn't be the lowest by the other methods. These calculations missed their check against measurements. ωB97M-V's barriers are 13 kJ/mol (17%) off on average for molecules in water, and order 49 of 53 clearly different pairs rightly, but its differences are about as far off as the measured ones are large. Against films' etch rates it's 27 kJ/mol (30%) off for Si, Ge and their compounds, and 44 (54%) too low for metals' oxides. It orders only 24 of 35 clear pairs of films rightly, and wrongly makes nitride faster than silica in dilute HF, and Ge slower than Si in H₂O₂.", "In our oxidations by peroxides, ωB97M-V is on average 14 kJ/mol (about 12% of the barrier) above CCSD(T) at 100 highest saddles whose O–O is over 1.7 Å, by up to 49, but on average level with it at 292 shorter ones. So a barrier with a long O–O is probably too high, and its choice between two mechanisms with unlike O–O lengths is unreliable.", "The products' complex is the lowest oxidised form that was found, which may lie further steps beyond the last saddle."], "members": [{"member": "GeH₂(SiH₃)–H", "note": "Oxidation in one step. Its record lists a doubt.", "ωB97M-V": 168.8, "PBE0-D3(BJ)": 131.5, "r²SCAN-D4": 92.1, "LC-ωPBE-D3(BJ)": 191.9, "CCSD(T)": 139.7, "ωB97M-V in C-PCM": 175.1}, {"member": "GeH(SiH₃)(OH)–H", "note": "Oxidation in one step. Its record lists a doubt.", "ωB97M-V": 162.2, "PBE0-D3(BJ)": 126.4, "r²SCAN-D4": 82.9, "LC-ωPBE-D3(BJ)": 186.9, "ωB97M-V in C-PCM": 162.4}, {"member": "Ge(SiH₃)(OH)₂–H", "note": "Oxidation in several steps.", "ωB97M-V": 148.6, "PBE0-D3(BJ)": 133.5, "LC-ωPBE-D3(BJ)": 170.2, "ωB97M-V in C-PCM": 147.3}]}, {"quantity": "the path's highest free energy above the separate reactants at 25 °C, in kJ/mol", "methods_and_checks": ["Each cluster is a free molecule, whose name gives the bond that breaks after a dash, or as atoms 1 and 2 of its SMILES, and one step's rate isn't a film's etch rate. The functionals' values are def2-TZVPD single points by PySCF 2.15.1, in SMD water unless another continuum is named, on B3LYP-D4's structures, which a learned potential proposed, and with B3LYP-D4's vibrations. Any CCSD(T) is Psi4 1.11's DLPNO, with MP2's correction to the basis limit and ωB97M-V's solvation. The separate reactants are the cluster alone, and the etchant with its waters, each at 1 mol/L but for water, which is pure. Every method's barrier is along the path whose top is the lowest found by ωB97M-V, though it may start from a minimum beside that path, and every method's highest free energy is on that same path, which needn't be the lowest by the other methods. These calculations missed their check against measurements. ωB97M-V's barriers are 13 kJ/mol (17%) off on average for molecules in water, and order 49 of 53 clearly different pairs rightly, but its differences are about as far off as the measured ones are large. Against films' etch rates it's 27 kJ/mol (30%) off for Si, Ge and their compounds, and 44 (54%) too low for metals' oxides. It orders only 24 of 35 clear pairs of films rightly, and wrongly makes nitride faster than silica in dilute HF, and Ge slower than Si in H₂O₂.", "In our oxidations by peroxides, ωB97M-V is on average 14 kJ/mol (about 12% of the barrier) above CCSD(T) at 100 highest saddles whose O–O is over 1.7 Å, by up to 49, but on average level with it at 292 shorter ones. So a barrier with a long O–O is probably too high, and its choice between two mechanisms with unlike O–O lengths is unreliable.", "The products' complex is the lowest oxidised form that was found, which may lie further steps beyond the last saddle."], "members": [{"member": "GeH₂(SiH₃)–H", "ωB97M-V": 168.8, "PBE0-D3(BJ)": 131.5, "r²SCAN-D4": 92.1, "LC-ωPBE-D3(BJ)": 191.9, "CCSD(T)": 139.7, "ωB97M-V in C-PCM": 175.1}, {"member": "GeH(SiH₃)(OH)–H", "ωB97M-V": 162.2, "PBE0-D3(BJ)": 126.4, "r²SCAN-D4": 82.9, "LC-ωPBE-D3(BJ)": 186.9, "ωB97M-V in C-PCM": 162.4}, {"member": "Ge(SiH₃)(OH)₂–H", "ωB97M-V": 148.6, "PBE0-D3(BJ)": 133.5, "LC-ωPBE-D3(BJ)": 170.2, "ωB97M-V in C-PCM": 147.3}]}, {"quantity": "the free energy of the whole reaction with the neutral reagent, between separate molecules with no explicit water at 25 °C, in kJ/mol", "methods_and_checks": ["Each cluster is a free molecule, whose name gives the bond that breaks after a dash, or as atoms 1 and 2 of its SMILES, and one step's rate isn't a film's etch rate. The functionals' values are def2-TZVPD single points by PySCF 2.15.1, in SMD water unless another continuum is named, on B3LYP-D4's structures, which a learned potential proposed, and with B3LYP-D4's vibrations. Any CCSD(T) is Psi4 1.11's DLPNO, with MP2's correction to the basis limit and ωB97M-V's solvation. The separate reactants are the cluster alone, and the etchant with its waters, each at 1 mol/L but for water, which is pure.", "Against eight measured equilibria, ωB97M-V's net reactions are 28 kJ/mol (109%) too favourable for the four in which HF replaces a borate's OH, and 6 (47%) off on average for the rest."], "members": [{"member": "GeH₂(SiH₃)–H", "ωB97M-V": -351.4, "PBE0-D3(BJ)": -346.1, "r²SCAN-D4": -346.3, "LC-ωPBE-D3(BJ)": -351.9, "CCSD(T)": -360.5, "ωB97M-V in C-PCM": -344.6}, {"member": "GeH(SiH₃)(OH)–H", "ωB97M-V": -375.3, "PBE0-D3(BJ)": -369.8, "r²SCAN-D4": -372.1, "LC-ωPBE-D3(BJ)": -375.7, "CCSD(T)": -385.5, "ωB97M-V in C-PCM": -369.8}, {"member": "Ge(SiH₃)(OH)₂–H", "ωB97M-V": -381.6, "PBE0-D3(BJ)": -377.8, "r²SCAN-D4": -381.9, "LC-ωPBE-D3(BJ)": -382.1, "CCSD(T)": -393.2, "ωB97M-V in C-PCM": -377.0}], "agreement": {"margin": 4.0, "all methods": {"on_each_member's_sign": {"agree": 3, "disagree": 0}, "on_each_pair's_order": {"agree": 3, "disagree": 0}}, "PBE0-D3(BJ) against ωB97M-V": {"on_each_member's_sign": {"agree": 3, "disagree": 0}, "on_each_pair's_order": {"agree": 3, "disagree": 0}, "mean_difference": 4.87, "mean_absolute_difference_as_percent_of_the_mean_size": 1.3, "mean_absolute_difference_in_changes_between_members_as_percent_of_their_mean_size": 5.6}, "r²SCAN-D4 against ωB97M-V": {"on_each_member's_sign": {"agree": 3, "disagree": 0}, "on_each_pair's_order": {"agree": 3, "disagree": 0}, "mean_difference": 2.67, "mean_absolute_difference_as_percent_of_the_mean_size": 0.8, "mean_absolute_difference_in_changes_between_members_as_percent_of_their_mean_size": 17.9}, "LC-ωPBE-D3(BJ) against ωB97M-V": {"on_each_member's_sign": {"agree": 3, "disagree": 0}, "on_each_pair's_order": {"agree": 3, "disagree": 0}, "mean_difference": -0.467, "mean_absolute_difference_as_percent_of_the_mean_size": 0.1, "mean_absolute_difference_in_changes_between_members_as_percent_of_their_mean_size": 0.3}, "CCSD(T) against ωB97M-V": {"on_each_member's_sign": {"agree": 3, "disagree": 0}, "on_each_pair's_order": {"agree": 3, "disagree": 0}, "mean_difference": -10.3, "mean_absolute_difference_as_percent_of_the_mean_size": 2.8, "mean_absolute_difference_in_changes_between_members_as_percent_of_their_mean_size": 8.3}, "ωB97M-V in C-PCM against ωB97M-V": {"on_each_member's_sign": {"agree": 3, "disagree": 0}, "on_each_pair's_order": {"agree": 3, "disagree": 0}, "mean_difference": 5.63, "mean_absolute_difference_as_percent_of_the_mean_size": 1.5, "mean_absolute_difference_in_changes_between_members_as_percent_of_their_mean_size": 7.3}}}]}